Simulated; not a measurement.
{"formula": "SrCa2Bi2", "space_group": "P-3m1", "property": "refractive index and optical absorption", "method": {"name": "r²SCAN+rVV10 by independent particles, moved to HSE06's gap, without excitons, local fields, phonons or spin–orbit coupling", "program": "dft", "known_error": "In our tests on 54 crystals with direct gaps over 1.2 eV, it missed the refractive index measured below the gap by 3% on average, while Abbe numbers were about a quarter too high, and absorption near the edge was often only half the measured."}, "notes": ["If p, d or f levels of Bi form a band edge, spin–orbit coupling mixes them, which can shrink the spread between polarisations.", "The onsets share the error of HSE06's gap. In our tests on 56 compounds of Tl, Pb or Bi, HSE06 without spin–orbit coupling missed the measured gap by 0.5 eV on average, and was usually too wide.", "The remaining notes are on the crystal's structure and ground state.", "Without spin–orbit coupling, the gap in r²SCAN+rVV10 of a compound of Pb, Bi or Po can be far wider than the real one, as it is in PbTe and Bi₂Te₃.", "With spin–orbit coupling a gap in r²SCAN+rVV10 is usually too narrow, so it needn't be nearer the real one than the gap without."], "caution": "Some of these results are doubtful; see the notes after them.", "values": {"refractive_index_at_long_wavelengths": 2.95, "electronic_permittivity": 8.7, "refractive_index_at_589_nm": 4.25, "refractive_index_at_589_nm_by_polarisation": {"across c": 4.2, "along c": 4.36}, "birefringence_at_long_wavelengths": 0.101, "birefringence_at_589_nm": 0.168, "abbe_number": null, "onset_of_direct_absorption_at_1_per_μm_eV": 1.74, "onset_above_band_gap_eV": 0.3, "onset_of_direct_absorption_at_10_per_μm_eV": 2.16, "direct_absorption_at_589_nm_per_μm": 4.4, "efficiency_of_an_ideal_solar_cell_0.5_μm_thick_by_direct_absorption_percent": 25.0}, "structure": {"cell": {"a": 5.196, "c": 8.036}, "sites": [["Sr", "1a", 0, 0, 0], ["Ca", "2d", "1/3", "2/3", 0.3542], ["Bi", "2d", "1/3", "2/3", 0.765]], "relaxed_in": "r²SCAN+rVV10", "starting_structure": "a calculated one from the Alexandria database"}, "ground_state": {"method": "r²SCAN+rVV10", "program": "dft", "energy_above_hull_meV_per_atom": 0, "magnetic_order": "none"}, "notes_on_the_results": {"notes": ["Every transition is moved down by 0.04 eV, which makes the least direct gap 1.44 eV, as in HSE06. That is also its band gap.", "The transition across r²SCAN+rVV10's least direct gap, at Γ, is allowed: its Kane energy 2|p|²/m is 3.65 eV, as a mean over polarisations (0.00 across c and 11 along c).", "Direct absorption that is under 1 per μm, but can still matter in a thick piece, begins at the least direct gap of 1.44 eV.", "Some polarisation reaches 1 per μm at 1.48 eV, and at 1.94 eV all of them do, a spread of 0.46 eV. By axis, it is first reached at 1.94 eV across c and 1.48 eV along c.", "Up to 8 eV, the mean ε₂, smoothed, has peaks of 16 at 2.8 eV and 11 at 3.8 eV.", "Light of 589 nm lies above the direct gap, so the index there is the real part of a complex one, which we haven't tested and which can change fast with the wavelength. The mean index rises by 0.4321 from 656 to 486 nm, for an Abbe number of 7.6, which doesn't count, since the crystal absorbs at or near those wavelengths.", "Sunlight (AM1.5G) offers 31.3 mA/cm² above the band gap of 1.44 eV, of which a film 500 nm thick on a mirror, with no reflection at its front, absorbs 24.0. With only the radiative loss of a perfect absorber with that gap, a film's efficiency would be 25.0%.", "Spin–orbit coupling, which is left out, narrows the least direct gap by 0.36 eV, and may move the onsets by as much. The absorption at 589 nm could then be much stronger. A solar cell's efficiency could be far from this one."]}, "run_times": {"this_property": ["HSE06 single point with band energies (5 atoms, 108 k-points, bands at 3 k-points): 18 s on 16 vCPUs (AMD EPYC).", "r²SCAN+rVV10 single point with independent-particle optics, 2 runs (5 atoms, 144 k-points): 14 s (1 k-point for the optics, 25 empty bands) and 2.5 min (48 empty bands) on 4 vCPUs (AMD EPYC).", "Together these used 16 vCPU-minutes."]}}